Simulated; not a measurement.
{"formula": "BaCaRu2O8", "space_group": "R-3", "property": "band gap", "method": {"name": "HSE06, without phonons or spin–orbit coupling", "program": "dft", "known_error": "In our one test on a magnet of a 4d or 5d metal HSE06's gap was about 2 eV wider than the measured one, and in 44 magnetic insulators of 3d metals it missed by 0.7 eV on average."}, "notes": ["Whether the gap is direct is judged in the zone of the magnetic cell, which is twice as large as the crystal's primitive cell and folds its bands.", "Excitations within a partly filled d shell can absorb light far below this gap.", "An atomic sphere holds only a third to three quarters of a 4d or 5d ion's spin.", "The remaining notes are on the crystal's structure and ground state.", "r²SCAN can choose the wrong magnetic order, or give one to a crystal that really has none."], "caution": "The crystal's structure or ground state is in some doubt; see the notes after the results.", "values": {"band_gap_eV": 2.56, "gap_type": "direct", "least_direct_gap_eV": 2.56, "sizes_of_the_largest_moments_within_atomic_spheres_μB": {"Ru": 0.83, "O": 0.24}}, "structure": {"cell": {"a": 5.374, "c": 22.233}, "sites": [["Ba", "3a", 0, 0, 0], ["Ca", "3b", 0, 0, 0.5], ["Ru", "6c", 0, 0, 0.2464], ["O", "6c", 0, 0, 0.3262], ["O", "18f", 0.0028, 0.3574, 0.4387]], "relaxed_in": "r²SCAN", "starting_structure": "a calculated one from the Alexandria database"}, "ground_state": {"method": "r²SCAN", "program": "dft", "energy_above_hull_meV_per_atom": 86, "band_gap_eV": 1.24, "magnetic_order": "antiferromagnetic"}, "notes_on_the_results": {"notes": ["The remaining notes are on the crystal's structure and ground state.", "The ground state leaves out spin–orbit coupling, which is strong on Ru, and can change or remove the moments, and with them the order and any gap."]}, "run_times": {"this_property": ["HSE06 single point with band energies (24 atoms, 25 k-points, bands at 3 k-points, spin-polarised): 59 s on 16 vCPUs (Intel Xeon)."]}}